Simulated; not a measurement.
{"formula": "HfSiSe", "space_group": "P4/nmm", "property": "Bader charges", "method": {"name": "r²SCAN, with Bader's analysis of the density", "program": "our DFT code", "known_error": "In our tests on over 100 crystals, our DFT code's and VASP's mean charges of an element differed by 0.01 e in the median, and by about 0.3 e at most, in perchlorates, where our DFT code's match a calculation with all the electrons."}, "notes": ["A Bader charge is not an oxidation state: in a salt it's usually smaller, and in an alloy it also counts how the atoms share the space.", "Our own script averages the atoms' charges, and gives any maximum of the density on a bond between two like atoms of a non-metal or metalloid to those atoms.", "Electrons between the atoms, as in an electride, count as an atom's unless the density has a maximum there.", "The values leave out spin–orbit coupling."], "caution": "The crystal's structure or ground state is in some doubt; see the notes after the results.", "structure": {"origin_choice": 2, "cell": {"a": 3.529, "c": 9.289}, "sites": [["Hf", "2c", 0.25, 0.25, 0.2292], ["Si", "2a", 0.75, 0.25, 0], ["Se", "2c", 0.25, 0.25, 0.6478]], "relaxed_in": "r²SCAN", "starting_structure": "a measured one from the Crystallography Open Database"}, "values": {"mean_charges_e": {"Hf": 1.76, "Si": -0.66, "Se": -1.1}, "mean_basin_volumes_Å3": {"Hf": 13.6, "Si": 17.3, "Se": 27.0}}, "ground_state": {"method": "r²SCAN", "program": "our DFT code", "energy_above_hull_meV_per_atom": 0, "magnetic_order": "none"}, "notes_on_the_results": {"notes": ["The remaining notes are on the crystal's structure and ground state.", "Its volume ends 5% larger and its cell's c ends 12% longer than in the measured structure from which it began, which is beyond the usual error."]}, "run_times": {"this_property": ["Our DFT code, r²SCAN single point with Bader charges (6 atoms, 768 k-points): 24 s on 4 vCPUs (AMD EPYC)."]}}